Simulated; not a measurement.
{"formula": "Si3N4", "space_group": "P31c", "property": "infrared spectrum", "method": {"name": "r²SCAN, from the harmonic vibrations at Γ and the Born charges", "program": "dft", "known_error": "In our tests of r²SCAN on 200 measured infrared and Raman lines of 41 crystals, half of the frequencies were within 1.6% and nine in ten within 7%, soft ones worst, but no intensity was compared with a measurement."}, "notes": ["By symmetry, the optical modes are 13A1 + 27E, seen in both Raman and infrared spectra; and 14A2, seen in neither.", "The lines are at their harmonic, transverse frequencies. Stability away from Γ wasn't calculated. Only some are described one by one, mostly the strongest. Intensities are areas, averaged over directions and for a mole of the formula as it's written. A relative one has the largest as 100. Brackets give the direction of the field that is absorbed. Only the main shares of the kinetic energy are given. A line with no motion named may still stretch bonds.", "The remaining notes are on the crystal's structure and ground state.", "The gap in r²SCAN is typically 20 to 30% too narrow, by our tests."], "structure": {"cell": {"a": 7.752, "c": 5.619}, "sites": [["Si", "6c", 0.082, 0.5125, 0], ["Si", "6c", 0.0863, 0.8328, 0.2922], ["N", "2a", 0, 0, 0.2928], ["N", "2b", "1/3", "2/3", 0.9445], ["N", "6c", 0.0034, 0.6852, 0.0386], ["N", "6c", 0.0455, 0.3902, 0.2727]], "relaxed_in": "r²SCAN", "starting_structure": "a calculated one from the Materials Project"}, "values": {"infrared_active_lines": 40, "strongest_line_cm-1": 848, "its_intensity_km_per_mol": 2462, "total_intensity_km_per_mol": 9149, "highest_polar_longitudinal_frequency_cm-1": 1126, "lines": [{"frequency_cm-1": 203, "symmetry": "E (⊥ c)", "relative_intensity": 0, "raman_active": true, "kinetic_energy": "Si 55%, N 45%"}, {"frequency_cm-1": 491, "symmetry": "E (⊥ c)", "relative_intensity": 15, "raman_active": true, "kinetic_energy": "N 55%, Si 45%"}, {"frequency_cm-1": 848, "symmetry": "E (⊥ c)", "relative_intensity": 100, "raman_active": true, "kinetic_energy": "N 72%, Si 28%", "motion": "stretches Si–N"}, {"frequency_cm-1": 851, "symmetry": "A1 (∥ c)", "relative_intensity": 42, "raman_active": true, "kinetic_energy": "N 73%, Si 27%", "motion": "stretches Si–N"}, {"frequency_cm-1": 865, "symmetry": "E (⊥ c)", "relative_intensity": 37, "raman_active": true, "kinetic_energy": "N 76%, Si 24%", "motion": "stretches Si–N"}, {"frequency_cm-1": 887, "symmetry": "E (⊥ c)", "relative_intensity": 26, "raman_active": true, "kinetic_energy": "N 83%, Si 17%", "motion": "stretches Si–N"}, {"frequency_cm-1": 894, "symmetry": "A1 (∥ c)", "relative_intensity": 65, "raman_active": true, "kinetic_energy": "N 73%, Si 27%", "motion": "stretches Si–N"}, {"frequency_cm-1": 923, "symmetry": "E (⊥ c)", "relative_intensity": 9, "raman_active": true, "kinetic_energy": "N 80%, Si 20%", "motion": "stretches Si–N"}, {"frequency_cm-1": 929, "symmetry": "E (⊥ c)", "relative_intensity": 30, "raman_active": true, "kinetic_energy": "N 87%", "motion": "stretches Si–N"}, {"frequency_cm-1": 1037, "symmetry": "E (⊥ c)", "relative_intensity": 0, "raman_active": true, "kinetic_energy": "N 82%, Si 18%", "motion": "stretches Si–N"}], "all_absorbing_lines_cm-1": [203, 234, 235, 262, 284, 303, 308, 351, 358, 371, 375, 405, 410, 431, 463, 491, 509, 565, 571, 602, 671, 680, 688, 695, 848, 851, 865, 872, 887, 894, 906, 917, 923, 929, 945, 954, 979, 1024, 1031, 1037], "their_relative_intensities": [0, 0, 0, 0, 0, 1, 1, 0, 2, 0, 5, 1, 6, 0, 4, 15, 4, 0, 0, 2, 0, 1, 3, 0, 100, 42, 37, 1, 26, 65, 8, 2, 9, 30, 1, 3, 0, 0, 1, 0]}, "ground_state": {"method": "r²SCAN", "program": "dft", "energy_above_hull_meV_per_atom": 0, "magnetic_order": "none"}, "notes_on_the_results": {"notes": ["The Born charges, as means over directions and each element's atoms, are 3.35 for Si and −2.51 for N."]}, "run_times": {"this_property": ["r²SCAN DFPT Γ-point phonons, permittivity and Born charges with their ground state (28 atoms, 36 k-points, 4×4×4 k-mesh for the field's response in a reduced basis): 9.2 min on 16 vCPUs (Intel Xeon)."]}}